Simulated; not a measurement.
{"formula": "TiNiCuZn", "space_group": "F-43m", "property": "Bader charges", "method": {"name": "r²SCAN, with Bader's analysis of the density", "program": "our DFT code", "known_error": "In our tests on over 100 crystals, our DFT code's and VASP's mean charges of an element differed by 0.01 e in the median, and by about 0.3 e at most, in perchlorates, where our DFT code's match a calculation with all the electrons."}, "notes": ["A Bader charge is not an oxidation state: in a salt it's usually smaller, and in an alloy it also counts how the atoms share the space.", "Our own script averages the atoms' charges, and gives any maximum of the density on a bond between two like atoms of a non-metal or metalloid to those atoms.", "Electrons between the atoms, as in an electride, count as an atom's unless the density has a maximum there."], "values": {"mean_charges_e": {"Ti": 1.4, "Ni": -0.79, "Cu": -0.56, "Zn": -0.05}, "mean_basin_volumes_Å3": {"Ti": 9.8, "Ni": 14.5, "Cu": 13.7, "Zn": 12.7}}, "structure": {"cell": {"a": 5.875}, "sites": [["Ti", "4a", 0, 0, 0], ["Ni", "4c", 0.25, 0.25, 0.25], ["Cu", "4d", 0.75, 0.75, 0.75], ["Zn", "4b", 0.5, 0.5, 0.5]], "relaxed_in": "r²SCAN", "starting_structure": "a calculated one from the Open Quantum Materials Database"}, "ground_state": {"method": "r²SCAN", "program": "our DFT code", "energy_above_hull_meV_per_atom": 19, "magnetic_order": "none"}, "run_times": {"this_property": ["Our DFT code, r²SCAN single point with Bader charges (4 atoms, 16×16×16 k-mesh): 16 s on 4 vCPUs (AMD EPYC)."]}}